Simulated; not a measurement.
{"formula": "LaPd9In2", "space_group": "P4/mmm", "property": "orbital make-up of the electronic states", "method": {"name": "r²SCAN, with Löwdin's projections of the states", "program": "our DFT code", "known_error": "In our tests on 61 crystals, our DFT code and VASP agreed within 0.05 eV on a centre and 1 point on a share nine times in ten, but another choice of orbitals often changes a share by 10 to 60% of itself, and typically moves a centre by 0.1 eV, or by 0.3 for an early metal's d and 0.7 for a metal's p."}, "notes": ["Our DFT code projects the states on free atoms' orbitals, made orthogonal by Löwdin's method, and our own script averages over energy, so counts and shares are approximate.", "A shell's centre is the mean energy of the middle 80% of its filled states, over all its element's atoms, and its marks are the means around their 10% and 90% points. Its count includes its share of the bonds, so a formally empty shell has one too.", "Energies are from the Fermi level, and states are counted down to −12 eV, or −17 for La 5d, In 5s and In 5p. A shell may have gaps between its marks, so its centre is a mean and needn't be a level. Weight in a distant band can pull a mark far out, and the centre too.", "Densities of states are of both spins, and are converged to about 5%, except beside narrow peaks and in dips. Those at the Fermi level are averaged over about 0.1 eV, so beside a steep edge they take in its tail.", "The rest of the states lies in shells that aren't named, such as most elements' outer s, or in no orbital, as between the atoms. Most metals' empty p shells aren't projected on, so their neighbours' counts and shares take in part of that weight.", "The d shell of La is wide enough to take in part of the neighbours' states, so its weight in the filled states and at the Fermi level can be too high.", "The f shell of La is empty in the free atom, so its count is mixed in from other states, and its weight in the filled states and at the Fermi level depends much on the projection.", "These states are calculated without spin–orbit coupling, which would split In 5p."], "structure": {"cell": {"a": 4.103, "c": 12.029}, "sites": [["La", "1a", 0, 0, 0], ["Pd", "1c", 0.5, 0.5, 0], ["Pd", "2e", 0, 0.5, 0.5], ["Pd", "2h", 0.5, 0.5, 0.3374], ["Pd", "4i", 0, 0.5, 0.1799], ["In", "2g", 0, 0, 0.3415]], "relaxed_in": "r²SCAN", "starting_structure": "a calculated one from the Alexandria database"}, "values": {"filled_shells": {"La 5d": {"electrons_per_atom": 2.2, "centre_eV": -2.76, "lower_mark_eV": -4.4, "upper_mark_eV": -0.6}, "La 4f": {"electrons_per_atom": 0.3, "centre_eV": -2.26, "lower_mark_eV": -3.7, "upper_mark_eV": -0.8}, "Pd 4d": {"electrons_per_atom": 9.3, "centre_eV": -2.42, "lower_mark_eV": -4.0, "upper_mark_eV": -0.8}, "In 5s": {"electrons_per_atom": 1.2, "centre_eV": -5.69, "lower_mark_eV": -7.5, "upper_mark_eV": -0.5}, "In 5p": {"electrons_per_atom": 1.8, "centre_eV": -3.62, "lower_mark_eV": -5.3, "upper_mark_eV": -1.3}}, "states_at_the_fermi_level_per_eV_per_atom": 0.54, "mean_states_per_eV_per_atom_in_ranges_from_the_fermi_level": {"−1.5 to 0 eV": 1.35, "−0.3 to 0 eV": 0.89, "0 to 0.3 eV": 0.3, "0 to 1.5 eV": 0.22}, "shares_at_the_fermi_level_percent": {"Pd 4d": 73, "La 5d": 5, "In 5s": 5, "In 5p": 4, "the rest": 13}, "states_at_the_fermi_level_per_eV_per_atom_of_its_element": {"La 5d": 0.33, "La 4f": 0.026, "Pd 4d": 0.53, "In 5s": 0.16, "In 5p": 0.12}}, "ground_state": {"method": "r²SCAN", "program": "our DFT code", "energy_above_hull_meV_per_atom": 28, "magnetic_order": "none"}, "notes_on_the_results": {"notes": ["Within 1.5 eV of the Fermi level the density of states, per eV and atom and averaged over about 0.1 eV, is highest (2.36) at the lower end of that range. Within 1.5 eV of the Fermi level it is lowest (0.17) at +0.55 eV."]}, "run_times": {"this_property": ["Our DFT code, r²SCAN single point with density of states (12 atoms, 243 k-points, 1,536-point k-mesh for the density of states): 30 s on 16 vCPUs (AMD EPYC)."]}}